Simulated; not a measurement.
{"formula": "Y2Ti2O5Te2", "space_group": "I4/mmm", "property": "optical response and colour of a metal", "method": {"name": "r²SCAN+rVV10", "program": "dft", "known_error": "In our tests on 21 metals, its reflectance near 633 nm missed the measured one by 4 percentage points in the median, but by 19 to 28 in copper, TiN and AuAl₂, and in an earlier test by 38 in VN."}, "notes": ["The spectrum is that of independent particles, without local fields or spin–orbit coupling. The free electrons' damping isn't calculated, but taken as 0.1 eV. The transitions between bands are smeared by 0.1 eV, and their lifetimes, which would smooth peaks and dips, are left out.", "A reflectance is a flat surface's at normal incidence, and the colour is that of its mirror reflection in daylight. They and ε are means over polarisations. The film is free-standing and has that mean ε, and the sunlight is AM1.5G. The sphere is far smaller than the wavelength, and a value for a range is a mean over photon energy."], "caution": "Some of these results are doubtful; see the notes after them.", "structure": {"cell": {"a": 3.832, "c": 26.764}, "sites": [["Y", "4e", 0, 0, 0.3633], ["Ti", "4e", 0, 0, 0.0671], ["O", "2a", 0, 0, 0], ["O", "8g", 0, 0.5, 0.0836], ["Te", "4e", 0, 0, 0.1928]], "relaxed_in": "r²SCAN+rVV10", "starting_structure": "a calculated one from the Alexandria database"}, "values": {"unscreened_plasma_energy_of_free_electrons_eV": null, "polarisation_of_plasmon_and_onset": "none, as they are those of the mean ε", "lowest_plasmon_eV": null, "interband_onset_eV": null, "reflectance_percent": {"450 nm": 26, "550 nm": 27, "633 nm": 25, "650 nm": 24}, "permittivity_at_633_nm": {"ε1": 8.6, "ε2": 1.9}, "interband_ε2": {"0.5 eV": 1.5, "0.75 eV": 0.15, "1 eV": 0.33, "1.25 eV": 1.0, "1.5 eV": 1.6, "2 eV": 2.0, "3 eV": 4.9, "5 eV": 7.9}, "colour_CIELAB": {"L*": 59, "a*": -3, "b*": 0, "C*": 3}, "sunlight_absorbed_by_an_opaque_piece_percent": 76, "daylight_through_a_10_nm_film_percent": 63, "width_of_hyperbolic_range_eV": 0.33, "absorption_of_a_small_sphere_in_water_um2_per_um3": {"400 to 700 nm": 6.0, "700 to 1350 nm": 1.6}, "mean_interband_ε2_from_800_to_2500_nm": 0.73}, "ground_state": {"method": "r²SCAN+rVV10", "program": "dft", "energy_above_hull_meV_per_atom": 56, "magnetic_order": "none"}, "notes_on_the_results": {"notes": ["In this method it is a semimetal, whose few free carriers depend on how the Fermi level is smeared. Their plasma energy comes out about 1.4 eV (1.8 across c and 0.0 along c), which is too rough to count as a value, and the plasmon gets none either.", "Up to 8 eV, the mean ε₂ of the transitions between bands has local peaks of 8.3 at 5.4 eV and 5.0 at 6.8 eV. It is already over 1 at 0.3 eV, the lowest energy that is looked at, so no onset is given. But it falls under 1 higher up. Counting only energies below 5 eV, it stays there longest from 0.54 eV, and that stretch ends at 1.24 eV.", "At 633 nm, depending on the polarisation, it reflects 22% across c and 30% along c, a contrast of 8 points.", "Between 0.5 and 5 eV, a small sphere of it in water absorbs with its most prominent peak at 0.57 eV, where its cross-section for each volume is 23 μm² per μm³ and ε is −3.4 + 1.8i for the polarisation that absorbs most. By 5 eV that cross-section has risen further, to 38. The sphere's plasmon needs ε₁ near −3.5 and a small ε₂.", "From 0.3 eV, the lowest energy that is looked at, to 0.63 eV the crystal is hyperbolic: ε₁ is negative for one polarisation and positive for another, and in both larger in size than ε₂. The loss matters least at 0.35 eV, where ε is −21 + 7.0i across c and 12 + 3.9i along c. Its upper end is set by the negative ε₁, and just beyond it ε is −1.1 + 1.3i across c.", "Correlation, which makes the electrons of a narrow d band heavier, is left out, so the real plasma energies are probably lower. Local fields would change ε most for light polarised perpendicular to its layers.", "The remaining notes are on the crystal's structure and ground state.", "The ground state's bands, in r²SCAN+rVV10, touch or overlap only slightly, and that functional can close a real gap."]}, "run_times": {"this_property": ["r²SCAN+rVV10 single point with independent-particle optics (11 atoms, 288 k-points, 78 empty bands): 30 min on 4 vCPUs (AMD EPYC)."]}}